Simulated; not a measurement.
{"formula": "Pt2TiAl", "space_group": "Pmmn", "property": "electric field gradients and quadrupole couplings", "method": {"name": "r²SCAN", "program": "dft", "known_error": "These runs use's own PAW data, which differ from the ground state's."}, "notes": ["The gradients are for atoms at rest. Vzz is the tensor's principal value of largest size. A coupling is the size of eQVzz/h, for the isotope's tabulated quadrupole moment Q (Stone, IAEA, INDC(NDS)-0833, 2021).", "Spin–orbit coupling is left out, which can move the gradients at and beside Pt. In our tests it moved some heavy elements' by next to nothing, and Bi's in Bi₂Se₃ by over half.", "We haven't compared a gradient at Pt with measurement, so the known error doesn't cover it."], "caution": "Some of these results are doubtful; see the notes after them.", "values": {"sites": {"Pt": {"Vzz_1e21_V_per_m2": 2.01, "asymmetry": 0.45, "Vzz_axis": "along its bonds to Al and Ti"}, "Ti": {"Vzz_1e21_V_per_m2": -0.36, "asymmetry": 0.3, "isotope": "49Ti", "quadrupole_coupling_size_MHz": 2.14, "highest_NQR_line_MHz": 0.453}, "Al": {"Vzz_1e21_V_per_m2": -0.71, "asymmetry": 0.49, "isotope": "27Al", "quadrupole_coupling_size_MHz": 2.51, "highest_NQR_line_MHz": 0.721}}}, "structure": {"origin_choice": 2, "cell": {"a": 4.578, "b": 5.56, "c": 4.706}, "sites": [["Pt", "4e", 0.25, 0.5006, 0.1971], ["Ti", "2a", 0.25, 0.25, 0.6931], ["Al", "2b", 0.25, 0.75, 0.711]], "relaxed_in": "r²SCAN", "starting_structure": "a guess, made by putting other elements into another crystal's structure, and relaxing or resizing it with learned potentials"}, "ground_state": {"method": "r²SCAN", "program": "dft", "energy_above_hull_meV_per_atom": 4, "magnetic_order": "none"}, "notes_on_the_results": {"notes": ["By Löwdin's projections in the DFT code, Pt's d orbitals hold 8.96 electrons, and dxy + dx²−y² − (dxz + dyz)/2 − dz² is 0.00, with z along the axis of Vzz. These counts move charge from anions to cations, so they compare only between sites with like neighbours, and to about 0.03 electron. A positive imbalance makes Vzz more positive, but uneven p orbitals, which aren't counted, often outweigh it.", "The gradient at Pt is what is left of large parts that cancel.", "At Ti and Al, a coarser mesh of k-points may change the gradient by up to a quarter, or by 0.04 × 10²¹ V/m² where it is small.", "The remaining notes are on the crystal's structure and ground state.", "Learned potentials relaxed some other structures of this formula and put them higher, and DFT didn't calculate them, so one may still be lower."]}, "run_times": {"this_property": ["r²SCAN single point with electric field gradients (8 atoms, 3,380 k-points): 63 s on 4 vCPUs (Intel Xeon).", "r²SCAN single point with electric field gradients on a coarser k-mesh as a check (8 atoms, 1,584 k-points): 67 s on 4 vCPUs (Intel Xeon).", "r²SCAN single point (8 atoms, 756 k-points): 26 s on 4 vCPUs (AMD EPYC).", "Together these used 10 vCPU-minutes."]}}